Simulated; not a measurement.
{"formula": "Ba2O(OH)2", "space_group": "C2/m", "property": "band gap", "method": {"name": "HSE06, without phonons or spin–orbit coupling, but for the values that name the coupling", "program": "dft", "known_error": "In our tests on crystals other than halides to which it gave 4 to 6 eV, HSE06 missed 14 measured band gaps by 0.4 eV on average, nearly always too narrow, and 28 edges of absorption by as much, either way."}, "notes": ["Coordinates of k are in the reciprocal axes of the conventional cell."], "values": {"band_gap_eV": 4.36, "gap_type": "indirect", "valence_top_at": "zone-boundary point k = (0.5, 0.5, 0)", "conduction_bottom_at": "Γ", "least_direct_gap_eV": 4.64, "least_direct_gap_at": "zone-boundary point k = (1, 0, 0)", "band_gap_with_spin_orbit_eV": 4.36}, "structure": {"cell": {"a": 13.469, "b": 3.735, "c": 4.303, "beta": 97.49}, "sites": [["Ba", "4i", 0.3667, 0, 0.7886], ["O", "2a", 0, 0, 0], ["O", "4i", 0.1669, 0, 0.7055], ["H", "4i", 0.0976, 0, 0.762]], "relaxed_in": "r²SCAN", "starting_structure": "a calculated one from the Alexandria database"}, "ground_state": {"method": "r²SCAN", "program": "dft", "energy_above_hull_meV_per_atom": 19, "band_gap_eV": 3.38, "magnetic_order": "none"}, "notes_on_the_results": {"notes": ["Spin–orbit coupling doesn't change the gap in r²SCAN on this structure, and so is taken not to change HSE06's."]}, "run_times": {"this_property": ["HSE06 single point with band energies (7 atoms, 60 k-points, bands at 4 k-points): 4 s on 16 vCPUs (AMD EPYC).", "r²SCAN+SOC single point with band energies (7 atoms, 100 k-points, with a search for the band edges over many further k-points): 6 s on 16 vCPUs (AMD EPYC).", "Together these used 2.7 vCPU-minutes.", "Of these, the runs added for a study of the band edges with spin–orbit coupling (methods run: r²SCAN+SOC) used 96 vCPU-seconds.", "A calculation may also rest on runs that weren't added for it."]}}